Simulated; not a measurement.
{"formula": "Ba2ZnN2", "space_group": "I4/mmm", "property": "point defect", "of": {"defect": "N vacancy"}, "method": {"name": "DD-RSH-CAM supercell at one k-point, with the atoms held where r²SCAN left them after a search in PBEsol, and corrected for its size", "program": "VASP 6.6.1, with our DFT code for the band gap and the permittivities, and pydefect 0.10.1 for the correction", "known_error": "Seven anion vacancies' levels were 0.2 eV from measured ones on average."}, "notes": ["Charges from +3 to +1 were calculated, in a supercell of 60 atoms whose images lie 11.8 Å apart. There, at one mean-value k-point, away from Γ, VASP relaxed four defect structures with PBEsol, and then, with r²SCAN, the best at each charge that the defect held. A relaxation stops, often at its first step in the second functional, once it is predicted to gain under 4 meV more in the first or 8 meV in the second, and that gain is counted. One that runs out of steps may have up to 50 meV left. The size correction (after Kumagai and Oba) uses a static permittivity of 23 to 32 by axis.", "A shallow level's depth isn't the hybrid's own, since the model takes its mass and permittivity from the study in r²SCAN."], "caution": "Some of these results are doubtful; see the notes after them.", "values": {"host_band_gap_eV": 1.66, "stable_charges": [1, 0], "further_charges_may_be_stable": true, "transition_levels": [{"charges": "+1/0", "above_valence_band_eV": 1.65, "below_conduction_band_eV": 0.01, "kind": "shallow donor"}]}, "structure": {"cell": {"a": 4.175, "c": 12.904}, "sites": [["Ba", "4e", 0, 0, 0.3444], ["Zn", "2a", 0, 0, 0], ["N", "4e", 0, 0, 0.1409]], "relaxed_in": "r²SCAN", "starting_structure": "a measured one from the Crystallography Open Database"}, "ground_state": {"method": "r²SCAN", "program": "our DFT code", "energy_above_hull_meV_per_atom": 0, "magnetic_order": "none"}, "notes_on_the_results": {"notes": ["VASP then ran DD-RSH-CAM on one of the defect's structures and on the perfect cell, with the atoms held. Those are the states that were stable in r²SCAN or might become so, and the hybrid hasn't tested any other charge. The valence-band top is the perfect cell's highest level, moved by r²SCAN's step from its k-point to the true top, and the gap of 1.7 eV is DD-RSH-CAM's by our DFT code. DD-RSH-CAM's share of exact exchange falls from 100% at short range to 16% at long range, which is the inverse of the crystal's electronic permittivity, and is half way between at 0.4 Å.", "As the Fermi level rises through the gap, the defect's charge goes from +1 to 0. (+1/0) is shallow: no supercell had that charge, and a hydrogen-like model with a calculated band mass of 0.68 free-electron masses binds it by roughly 0.012 eV. No negative state was found to be stable in the gap.", "Counting from the valence-band top, the study from r²SCAN's energies, in HSE06's gap of 1.3 eV, has (+1/0) shallow, about 0.012 eV from the conduction-band bottom by a hydrogen-like model.", "At a charge of +1, its nearest Zn (at first 1.82 Å away) moves about 0.1 Å inwards.", "No run was made at a charge of 0, so a deeper state there isn't ruled out. No run was made at a negative charge, since the search stops where PBEsol shows no level of the defect's own for more electrons, so such a state isn't ruled out.", "The study in r²SCAN has these doubts, which the hybrid hasn't tested. With the Fermi level at the valence-band top, Zn on N's site and a distant vacancy of Zn together cost 0.7 eV less, so there this vacancy may turn into such a pair.", "The remaining notes are on the crystal's structure and ground state.", "At its size, the gap in r²SCAN is typically 20 to 40% too narrow, by our tests, and can be under half the real one."]}, "run_times": {"this_property": ["Our DFT code, r²SCAN DFPT permittivity and Born charges with their ground state (5 atoms, 400 k-points, further k-points of its own for the field's response): 16 s on 16 vCPUs (AMD EPYC).", "Our DFT code, RPA@r²SCAN dielectric matrix at one q-point with its ground state (5 atoms, 9 k-points, 1,010 empty bands, 150 eV screening cutoff): 12 s on 16 vCPUs (AMD EPYC).", "Our DFT code, DD-RSH-CAM single point (5 atoms, 147 k-points): 23 s on 16 vCPUs (AMD EPYC).", "Our DFT code, DD-RSH-CAM's screened stand-in single point with band energies (5 atoms, 147 k-points, bands at 1 k-point): 32 s on 16 vCPUs (AMD EPYC).", "Our DFT code, r²SCAN single point (5 atoms, 100 k-points): 3 s on 4 vCPUs (Intel Xeon 6975P-C).", "Our DFT code, HSE06 single point with band energies (5 atoms, 147 k-points, bands at 1 k-point): 31 s on 16 vCPUs (AMD EPYC).", "Our DFT code, r²SCAN single point with band energies (5 atoms, 147 k-points, bands at 4 k-points): 6 s on 4 vCPUs (AMD EPYC).", "Our DFT code, r²SCAN DFPT Γ-point phonons, permittivity and Born charges with their ground state (5 atoms, 400 k-points, further k-points of its own for the field's response): 21 s on 16 vCPUs (AMD EPYC).", "pydefect, finite-size charge corrections, 6 runs: 2 to 3 s each on 4 vCPUs (AMD EPYC), summing to 15 s.", "Its runs, timed or not, include those on the perfect crystal, and the semilocal search for the defect's structures."]}}